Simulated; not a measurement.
{"material": "amorphous Ta₃₉Hf₃₁Ti₂₁Zr₉ oxide", "family": "amorphous high-κ oxides", "design": {"base": "Ta", "second": "Zr", "second_percent": 9, "third": "Hf", "third_percent": 31, "fourth": "Ti", "fourth_percent": 21, "nitrogen": 0}, "nominal_atomic_percent": {"Hf": 9.7, "O": 68.7, "Ta": 12.21, "Ti": 6.57, "Zr": 2.82}, "method": "The learned potential PET-MAD-S 1.6 cooled 6 melts of about 99 atoms (starting temperature 4300 to 4500 K) at 94 to 99 K/ps, with its pressure corrected to DFT's, to 45% of their starting temperature, and then to 300 K in a few ps. r²SCAN+rVV10 then relaxed each glass's atoms and volume at 0 K. Springs kept the hot anions from pairing. So fast a quench leaves more disorder than a real glass has, and the composition may really crystallise or unmix. VASP then calculated the cells in r²SCAN+rVV10 at one k-point, without spin. A cell counts as relaxed if no force is over 0.15 eV/Å. A learned potential proposes how the ions follow a strain or a field, and directions in which it slides are pinned. That can leave one cell's modulus a fifth too high. The moduli are Voigt's averages, an upper bound. Neighbours are counted within 1.32 times the cation's usual distance to its three nearest anions, and their means are over the cations. The mean bond length averages each kind of bond's median. The formation energy is from the elements' crystals and molecules, whose runs had their own cutoff and k-meshes, with no correction. The electrons' responses are plain r²SCAN's. The spectrum is of independent electrons on a finer mesh, with the empty bands raised by HSE06's shift. Tauc's line is fitted where α is 30,000 to 200,000 per cm, and no gap is given where it ends well below the cells' lowest transitions. The index is at 633 nm, from ε∞ in a finite field, with that spectrum's dispersion.", "check_against_measurements": {"summary": "Against measurements on dense films and bulk glasses of oxides and oxynitrides, this method's mean error, and its root-mean-square error in a change, were: density 1% low and 5% (45 cases); Young's modulus 18% low and 21% (29 cases); index 1% high and 3% (34 cases); dielectric constant κ 3% low and 37% (76 cases); Tauc gap 13% low and 23% (31 cases, and 1 with no value). Over amorphous materials of all sorts, they were 1% high and 2% for 50 bond lengths, and 1% high and 13% for 53 coordination numbers. No formation energy or thermal conductivity was compared.", "properties": {"density": {"bar": "met", "least_change_taken_as_resolved": "12%"}, "Young's modulus": {"bar": "missed, with an error in a change of 21% (23% among films), against a bar of 11% and 64% for predicting no change", "least_change_taken_as_resolved": "26%"}, "refractive index": {"bar": "missed, with an error in a change of 4.1% among films, against a bar of 3.5% and 19% for predicting no change", "least_change_taken_as_resolved": "7%"}, "dielectric constant κ": {"bar": "missed, with an error in a change of 37% (45% among films), against a bar of 15% and 90% for predicting no change", "least_change_taken_as_resolved": "57%"}, "Tauc gap": {"bar": "missed, with an error in a change of 23%, against a bar of 9% and 39% for predicting no change", "least_change_taken_as_resolved": "26%"}, "mean bond length": {"bar": "missed, with an error in a change of 2.7% among films, against a bar of 2% and 22% for predicting no change", "least_change_taken_as_resolved": "4%"}, "mean coordination number": {"bar": "missed, with an error in a change of 13% (15% among films), against a bar of 10% and 69% for predicting no change", "least_change_taken_as_resolved": "17%"}}}, "density_g_per_cm3": {"mean": 7.295, "standard_error": 0.142, "cells": 6}, "youngs_modulus_gpa": {"mean": 112.8, "standard_error": 7.428, "cells": 5}, "refractive_index": {"mean": 2.149, "standard_error": 0.031, "cells": 4}, "static_dielectric_constant": {"mean": 20.645, "standard_error": 1.968, "cells": 4}, "tauc_gap_ev": {"mean": 4.517, "standard_error": 0.07, "cells": 4}, "mean_coordination": {"mean": 5.909, "standard_error": 0.068, "cells": 6}, "mean_bond_length_angstrom": {"mean": 2.021, "standard_error": 0.005, "cells": 6}, "formation_energy_ev_per_atom": {"mean": -3.337, "standard_error": 0.004, "cells": 6}, "reuss_lower_bound_on_youngs_modulus_gpa": 102.025, "neighbours": {"Hf": {"O": {"number": 6.431, "median_distance_angstrom": 2.103}}, "O": {"Hf": {"number": 0.914, "median_distance_angstrom": 2.103}, "Ta": {"number": 1.017, "median_distance_angstrom": 1.98}, "Ti": {"number": 0.512, "median_distance_angstrom": 1.919}, "Zr": {"number": 0.25, "median_distance_angstrom": 2.099}}, "Ta": {"O": {"number": 5.764, "median_distance_angstrom": 1.98}}, "Ti": {"O": {"number": 5.359, "median_distance_angstrom": 1.919}}, "Zr": {"O": {"number": 6.0, "median_distance_angstrom": 2.099}}}, "spectrum": {"note": "Near and below the gap it includes the defect states that so fast a quench leaves.", "photon_energy_ev": [3.5, 4.0, 4.5, 5.0, 5.5, 6.0, 6.5, 7.0, 7.5], "epsilon_2": [0.0, 0.001, 0.045, 0.492, 1.827, 3.208, 4.249, 5.116, 5.411]}, "notes_on_the_results": {"remarks": ["Cell 5 gave no elastic constants. They came out unstable, which this method's noise can cause.", "HSE06's highest filled and lowest empty levels at Γ, which may be a defect's, lie 4.55, 4.62, 4.40, 3.97 eV apart in the cells. It puts the six levels on each side of the gap 1.20 eV further apart, on average, than r²SCAN does.", "Tauc's line is fitted to the cells' mean r²SCAN spectrum of independent electrons, raised by that much, where α is 30,000 to 200,000 cm⁻¹. α first reaches 10,000 cm⁻¹ at 4.65 eV and 100,000 cm⁻¹ at 5.25 eV.", "The cells' own indices are 2.086, 2.123, 2.154, 2.229, and those cells' mean density is 7.255 g/cm³."]}, "run_times": ["melt and quench on the learned potential PET-MAD-S 1.6 (with VASP's single points, to correct its pressure), 6 runs (96 to 102 atoms): 9,287 to 11,154 s each on 4 vCPUs (AMD EPYC).", "r²SCAN+rVV10 relaxation in VASP, 6 runs (96 to 102 atoms): 409 to 2,057 s each on 16 vCPUs (AMD EPYC, Intel Xeon).", "r²SCAN response to a field in VASP, 4 runs (99 to 102 atoms): 2,194 to 2,755 s each on 16 vCPUs (AMD EPYC, Intel Xeon).", "r²SCAN+rVV10 force constants in VASP, 4 runs (99 to 102 atoms): 931 to 1,321 s each on 16 vCPUs (AMD EPYC, Intel Xeon).", "r²SCAN+rVV10 elastic constants in VASP, 5 runs (99 to 102 atoms): 1,174 to 2,902 s each on 16 vCPUs (AMD EPYC, Intel Xeon).", "HSE06 levels in VASP, 4 runs (99 to 102 atoms): 168 to 408 s each on 16 vCPUs (AMD EPYC, Intel Xeon).", "r²SCAN optical spectrum in VASP, 4 runs (99 to 102 atoms): 608 to 1,154 s each on 16 vCPUs (AMD EPYC, Intel Xeon).", "r²SCAN+rVV10 elastic constants in VASP, with no result: 919 s on 16 vCPUs (Intel Xeon)."]}